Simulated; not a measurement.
{"formula": "C16H14S2", "space_group": "P-1", "property": "orbital make-up of the electronic states", "method": {"name": "r²SCAN+rVV10, with Löwdin's projections of the states", "program": "our DFT code", "known_error": "In our tests on 61 crystals, our DFT code and VASP agreed within 0.05 eV on a centre and 1 point on a share nine times in ten, but another choice of orbitals often changes a share by 10 to 60% of itself, and typically moves a centre by 0.1 eV, or by 0.3 for an early metal's d and 0.7 for a metal's p."}, "notes": ["Our DFT code projects the states on free atoms' orbitals, made orthogonal by Löwdin's method, and our own script averages over energy, so counts and shares are approximate.", "A shell's centre is the mean energy of the middle 80% of its filled states, over all its element's atoms, and its marks are the means around their 10% and 90% points. Its count includes its share of the bonds, so a formally empty shell has one too.", "Energies are from the valence-band top, and states are counted down to −12 eV, or −17 for C 2p and S 3p. A shell may have gaps between its marks, so its centre is a mean and needn't be a level. Weight in a distant band can pull a mark far out, and the centre too.", "The shares of the highest filled and the lowest empty state are means over any states that are degenerate with them. Those within 0.3 eV can differ, since a flatter band nearby can outweigh that state.", "The rest of the states lies in shells that aren't named, such as most elements' outer s, or in no orbital, as between the atoms.", "The remaining notes are on the crystal's structure and ground state.", "In a crystal of molecules, the gap in r²SCAN+rVV10 was typically 35 to 45% narrower than by G₀W₀ in our tests."], "structure": {"cell": {"a": 5.973, "b": 9.085, "c": 11.066, "alpha": 79.02, "beta": 77.1, "gamma": 89.62}, "sites": [["C", "2i", 0.0411, 0.0379, 0.1934], ["C", "2i", 0.0512, 0.054, 0.3308], ["C", "2i", 0.0861, 0.7939, 0.2414], ["C", "2i", 0.0947, 0.809, 0.379], ["C", "2i", 0.1166, 0.0871, 0.6154], ["C", "2i", 0.1254, 0.1031, 0.7527], ["C", "2i", 0.2168, 0.5009, 0.819], ["C", "2i", 0.2343, 0.5301, 0.6731], ["C", "2i", 0.2535, 0.9339, 0.1875], ["C", "2i", 0.2618, 0.9501, 0.3246], ["C", "2i", 0.3647, 0.6474, 0.802], ["C", "2i", 0.3832, 0.6775, 0.6553], ["C", "2i", 0.3934, 0.415, 0.3613], ["C", "2i", 0.4095, 0.444, 0.2155], ["C", "2i", 0.4406, 0.4096, 0.8021], ["C", "2i", 0.4579, 0.4378, 0.6559], ["H", "2i", 0.0387, 0.1597, 0.3642], ["H", "2i", 0.0611, 0.4701, 0.8926], ["H", "2i", 0.1019, 0.6908, 0.2046], ["H", "2i", 0.1167, 0.7167, 0.4536], ["H", "2i", 0.0907, 0.5191, 0.6292], ["H", "2i", 0.2652, 0.0961, 0.5364], ["H", "2i", 0.279, 0.1213, 0.786], ["H", "2i", 0.2376, 0.3808, 0.4341], ["H", "2i", 0.2697, 0.4304, 0.1696], ["H", "2i", 0.3606, 0.7857, 0.5977], ["H", "2i", 0.4003, 0.9447, 0.1075], ["H", "2i", 0.4181, 0.972, 0.3545], ["H", "2i", 0.4632, 0.3036, 0.862], ["H", "2i", 0.4943, 0.3528, 0.5975], ["S", "2i", 0.0231, 0.1837, 0.0644], ["S", "2i", 0.321, 0.7738, 0.9079]], "relaxed_in": "r²SCAN+rVV10", "starting_structure": "a measured one from the Crystallography Open Database"}, "values": {"filled_shells": {"C 2p": {"electrons_per_atom": 3.0, "centre_eV": -4.81, "lower_mark_eV": null, "upper_mark_eV": -1.4}, "H 1s": {"electrons_per_atom": 0.7, "centre_eV": -6.54, "lower_mark_eV": -9.6, "upper_mark_eV": -1.5}, "S 3p": {"electrons_per_atom": 4.1, "centre_eV": -3.05, "lower_mark_eV": -8.6, "upper_mark_eV": -0.3}}, "shares_within_0.3_eV_of_the_valence_band_top_percent": {"S 3p": 61, "C 2p": 32, "H 1s": 2, "the rest": 4}, "shares_within_0.3_eV_of_the_conduction_band_bottom_percent": {"S 3p": 65, "C 2p": 12, "H 1s": 1, "the rest": 22}, "shares_of_the_highest_filled_state_percent": {"S 3p": 63, "C 2p": 31, "H 1s": 2, "the rest": 4}, "shares_of_the_lowest_empty_state_percent": {"S 3p": 64, "C 2p": 14, "H 1s": 1, "the rest": 22}}, "ground_state": {"method": "r²SCAN+rVV10", "program": "our DFT code", "energy_above_hull_meV_per_atom": 484, "magnetic_order": "none"}, "notes_on_the_results": {"notes": ["Part of C 2p lies far down, among the s bands, which pull its lower mark down to −11.4 eV, so that isn't given as a value.", "The remaining notes are on the crystal's structure and ground state.", "Its volume ends 7% smaller than in the measured structure from which it began. The calculation leaves out thermal and zero-point expansion."]}, "run_times": {"this_property": ["Our DFT code, r²SCAN+rVV10 single point with density of states (64 atoms, 45 k-points, 420-point k-mesh for the density of states): 4.4 min on 16 vCPUs (Intel Xeon)."]}}